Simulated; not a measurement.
{"formula": "YRhAl5", "space_group": "P4/mmm", "property": "Bader charges", "method": {"name": "r²SCAN, with Bader's analysis of the density", "program": "our DFT code", "known_error": "In our tests on over 100 crystals, our DFT code's and VASP's mean charges of an element differed by 0.01 e in the median, and by about 0.3 e at most, in perchlorates, where our DFT code's match a calculation with all the electrons."}, "notes": ["Sites are numbered by element in the order of the structure's list, and are given only where an element's atoms differ by 0.05 e or more.", "A Bader charge is not an oxidation state: in a salt it's usually smaller, and in an alloy it also counts how the atoms share the space.", "Our own script averages the atoms' charges, and gives any maximum of the density on a bond between two like atoms of a non-metal or metalloid to those atoms.", "Electrons between the atoms, as in an electride, count as an atom's unless the density has a maximum there."], "structure": {"cell": {"a": 4.271, "c": 6.895}, "sites": [["Y", "1a", 0, 0, 0], ["Rh", "1b", 0, 0, 0.5], ["Al", "1c", 0.5, 0.5, 0], ["Al", "4i", 0, 0.5, 0.3057]], "relaxed_in": "r²SCAN", "starting_structure": "a calculated one, made by putting other elements into a structure from the Materials Project or the Crystallography Open Database and relaxing it with the learned potential PET-OMat"}, "values": {"mean_charges_e": {"Y": 1.32, "Rh": -4.43, "Al": 0.62}, "charges_of_unlike_sites_e": {"Al1": -0.6, "Al2": 0.93}, "mean_basin_volumes_Å3": {"Y": 15.4, "Rh": 37.0, "Al": 14.7}}, "ground_state": {"method": "r²SCAN", "program": "our DFT code", "energy_above_hull_meV_per_atom": 26, "magnetic_order": "none"}, "run_times": {"this_property": ["Our DFT code, r²SCAN single point with Bader charges (7 atoms, 640 k-points): 14 s on 4 vCPUs (AMD EPYC)."]}}